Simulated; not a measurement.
{"formula": "C14H12O2S2", "space_group": "P-1", "property": "orbital make-up of the electronic states", "method": {"name": "r²SCAN+rVV10, with Löwdin's projections of the states", "program": "our DFT code", "known_error": "In our tests on 61 crystals, our DFT code and VASP agreed within 0.05 eV on a centre and 1 point on a share nine times in ten, but another choice of orbitals often changes a share by 10 to 60% of itself, and typically moves a centre by 0.1 eV, or by 0.3 for an early metal's d and 0.7 for a metal's p."}, "notes": ["Our DFT code projects the states on free atoms' orbitals, made orthogonal by Löwdin's method, and our own script averages over energy, so counts and shares are approximate.", "A shell's centre is the mean energy of the middle 80% of its filled states, over all its element's atoms, and its marks are the means around their 10% and 90% points. Its count includes its share of the bonds, so a formally empty shell has one too.", "What a shell has below the lowest energy that is counted, as in the 2s bands of N, O and F, is left out, so its count can be short.", "Energies are from the valence-band top, and states are counted down to −12 eV. A shell may have gaps between its marks, so its centre is a mean and needn't be a level. Weight in a distant band can pull a mark far out, and the centre too.", "The shares of the highest filled and the lowest empty state are means over any states that are degenerate with them. Those within 0.3 eV can differ, since a flatter band nearby can outweigh that state.", "The rest of the states lies in shells that aren't named, such as most elements' outer s, or in no orbital, as between the atoms.", "The remaining notes are on the crystal's structure and ground state.", "In a crystal of molecules, the gap in r²SCAN+rVV10 was typically 35 to 45% narrower than by G₀W₀ in our tests."], "structure": {"cell": {"a": 7.611, "b": 8.44, "c": 10.301, "alpha": 100.96, "beta": 95.79, "gamma": 113.47}, "sites": [["C", "2i", 0.0052, 0.3251, 0.3878], ["C", "2i", 0.0217, 0.7883, 0.5253], ["C", "2i", 0.0485, 0.0976, 0.8531], ["C", "2i", 0.0557, 0.7007, 0.9525], ["C", "2i", 0.1467, 0.9347, 0.1541], ["C", "2i", 0.1421, 0.3375, 0.0553], ["C", "2i", 0.1543, 0.7125, 0.7121], ["C", "2i", 0.2011, 0.9314, 0.5381], ["C", "2i", 0.1904, 0.2314, 0.9569], ["C", "2i", 0.1994, 0.8342, 0.0562], ["C", "2i", 0.1965, 0.4827, 0.4081], ["C", "2i", 0.3029, 0.4899, 0.1571], ["C", "2i", 0.3352, 0.8527, 0.7237], ["C", "2i", 0.3588, 0.9636, 0.6368], ["H", "2i", 0.1004, 0.2404, 0.5537], ["H", "2i", 0.0904, 0.0195, 0.7771], ["H", "2i", 0.1824, 0.5977, 0.3832], ["H", "2i", 0.2194, 1.0188, 0.4709], ["H", "2i", 0.257, 0.04, 0.2353], ["H", "2i", 0.2737, 0.5202, 0.512], ["H", "2i", 0.2719, 0.6065, 0.184], ["H", "2i", 0.3503, 0.8559, 0.0583], ["H", "2i", 0.343, 0.258, 0.9624], ["H", "2i", 0.4384, 0.5279, 0.1189], ["H", "2i", 0.454, 0.8706, 0.801], ["H", "2i", 0.4982, 0.0756, 0.6458], ["O", "2i", 0.3444, 0.6211, 0.8898], ["O", "2i", 0.4375, 0.3862, 0.6178], ["S", "2i", 0.1382, 0.5759, 0.8298], ["S", "2i", 0.3793, 0.4483, 0.3174]], "relaxed_in": "r²SCAN+rVV10", "starting_structure": "a measured one from the Crystallography Open Database"}, "values": {"filled_shells": {"C 2p": {"electrons_per_atom": 2.9, "centre_eV": -4.73, "lower_mark_eV": -9.1, "upper_mark_eV": -1.1}, "H 1s": {"electrons_per_atom": 0.7, "centre_eV": -5.57, "lower_mark_eV": -9.5, "upper_mark_eV": -3.1}, "O 2p": {"electrons_per_atom": 4.8, "centre_eV": -2.73, "lower_mark_eV": -6.1, "upper_mark_eV": -0.3}, "S 3p": {"electrons_per_atom": 2.7, "centre_eV": -4.67, "lower_mark_eV": -7.9, "upper_mark_eV": -0.6}}, "shares_within_0.3_eV_of_the_valence_band_top_percent": {"O 2p": 46, "C 2p": 23, "S 3p": 19, "H 1s": 3, "the rest": 8}, "shares_within_0.3_eV_of_the_conduction_band_bottom_percent": {"C 2p": 82, "S 3p": 4, "H 1s": 2, "O 2p": 1, "the rest": 10}, "shares_of_the_highest_filled_state_percent": {"O 2p": 43, "C 2p": 26, "S 3p": 20, "H 1s": 4, "the rest": 7}, "shares_of_the_lowest_empty_state_percent": {"C 2p": 81, "S 3p": 4, "H 1s": 3, "O 2p": 1, "the rest": 11}}, "ground_state": {"method": "r²SCAN+rVV10", "program": "our DFT code", "energy_above_hull_meV_per_atom": 227, "magnetic_order": "none"}, "notes_on_the_results": {"notes": ["The remaining notes are on the crystal's structure and ground state.", "Its volume ends 6% smaller than in the measured structure from which it began. The calculation leaves out thermal and zero-point expansion."]}, "run_times": {"this_property": ["Our DFT code, r²SCAN+rVV10 single point with density of states (60 atoms, 48 k-points, 384-point k-mesh for the density of states): 77 s on 16 vCPUs (AMD EPYC)."]}}